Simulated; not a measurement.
{"formula": "Na2PuGeTe4", "space_group": "P2/m", "property": "band gap", "method": {"name": "HSE06, without phonons or spin–orbit coupling", "program": "dft", "known_error": "In our tests HSE06 left no gap in two magnets that are measured to have one of about 1 eV or more."}, "notes": ["The calculation keeps the crystal's symmetry, so it could miss a gap that needs orbitals or charges to order, or atoms to pair.", "The remaining notes are on the crystal's structure and ground state.", "A partly filled 5f shell has several states in r²SCAN, and a calculation can end in one that is up to 0.1 eV per atom above the lowest, with another gap and another ranking of the magnetic orders.", "The ground state's two gaps alone don't show whether spin–orbit coupling has inverted the bands.", "r²SCAN+rVV10 can choose the wrong magnetic order, or give one to a crystal that really has none."], "caution": "Some of these results are doubtful; see the notes after them.", "values": {"band_gap_eV": 0.0}, "structure": {"cell": {"a": 7.611, "b": 4.401, "c": 7.698, "beta": 108.91}, "sites": [["Na", "1a", 0, 0, 0], ["Na", "1e", 0.5, 0.5, 0], ["Pu", "1f", 0, 0.5, 0.5], ["Ge", "1g", 0.5, 0, 0.5], ["Te", "2m", 0.2496, 0, 0.7307], ["Te", "2n", 0.2611, 0.5, 0.2755]], "relaxed_in": "r²SCAN+rVV10", "starting_structure": "a calculated one from the Alexandria database"}, "ground_state": {"method": "r²SCAN+rVV10", "program": "dft", "energy_above_hull_meV_per_atom": 75, "band_gap_eV": 0.11, "band_gap_with_spin_orbit_eV": 0.15, "magnetic_order": "antiferromagnetic"}, "notes_on_the_results": {"notes": ["HSE06 closes the semilocal gap, though in our runs on magnetic salts it nearly always widened so narrow a gap, so its electrons may have settled in another state.", "The valence and conduction bands overlap, by at least 0.23 eV.", "The remaining notes are on the crystal's structure and ground state.", "The ground state's moments on plutonium are the spins alone, without the orbital moments that spin–orbit coupling brings. The real moments on plutonium, and their order, may be quite different, or they may vanish."]}, "run_times": {"this_property": ["HSE06 single point with band energies (16 atoms, 3×3×3 k-mesh, bands at 8 k-points, spin-polarised): 58 min on 16 vCPUs (Intel Xeon).", "HSE06 single point with band energies, 3 runs (16 atoms, 3×3×3 k-mesh, bands at 8 k-points, spin-polarised): 13 to 20 min each on 32 vCPUs (Intel Xeon), summing to 52 min.", "PBEsol+U single point, 3 runs (16 atoms, 6 k-points, spin-polarised): 22 to 61 s each on 4 vCPUs (Intel Xeon), summing to 1.9 min.", "PBEsol+U search for the lowest filling of the orbitals (16 atoms, 6 k-points, spin-polarised, light settings): 7.0 min on 4 vCPUs (Intel Xeon).", "Together these used 44 vCPU-hours."]}}